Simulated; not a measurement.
{"formula": "AgBiP2Se6", "space_group": "R-3", "property": "the gap and the moments in a hybrid functional", "method": {"name": "a hybrid functional, starting from the crystal as relaxed in r²SCAN+rVV10", "program": "dft", "settings": {"hybrid": "B3LYP"}, "run_in": "B3LYP", "as_run": ["The DFT code calculated the crystal as relaxed in r²SCAN+rVV10, with no atom moved, in B3LYP, which has 20% exact exchange at every range, with parameters fitted to molecules."], "in_general": "Bands and any moments are made self-consistent in the hybrid from the ground state's magnetic order, with atoms held and without spin–orbit coupling. The less a crystal screens, the more exact exchange it needs. In our tests against 125 nonmagnetic solids' measured gaps, HSE06 was mostly nearer where PBE0 gave under 5 eV, which averaged 0.5 too wide. PBE0 was nearer above. Beyond 6.5 eV both fell short. The DFT code gives the levels and the moments, and our own scripts find the band edges among them.", "caveats": ["Spin–orbit coupling, which is left out, may narrow this gap. In our tests on 266 insulators with bismuth, pooled over methods from PBE and r²SCAN to hybrids and G₀W₀, it took 0.45 eV off the gap in the median, and up to 1.7."]}, "notes": ["The DFT code calculated the crystal as relaxed in r²SCAN+rVV10, with no atom moved, in B3LYP, which has 20% exact exchange at every range, with parameters fitted to molecules."], "structure": {"cell": {"a": 6.665, "c": 40.044}, "sites": [["Ag", "6c", 0, 0, 0.0932], ["Bi", "6c", 0, 0, 0.4125], ["P", "6c", 0, 0, 0.2223], ["P", "6c", 0, 0, 0.2789], ["Se", "18f", 0.0009, 0.3746, 0.6274], ["Se", "18f", 0.0113, 0.6475, 0.8716]], "relaxed_in": "r²SCAN+rVV10", "starting_structure": "a measured one from the Crystallography Open Database"}, "values": {"band_gap_by_B3LYP_in_eV": 2.39}, "notes_on_the_results": {"notes": ["Band gap (B3LYP): 2.39 eV, indirect, from a point near k = (0.03, 0.13, 0) to Γ. At their nearest, the two edges' k-points lie 0.17 Å⁻¹ apart. The least direct gap is 2.41 eV, at Γ. Spin–orbit coupling, which is left out, may narrow this gap. In our tests on 266 insulators with bismuth, pooled over methods from PBE and r²SCAN to hybrids and G₀W₀, it took 0.45 eV off the gap in the median, and up to 1.7. r²SCAN+rVV10's own gap is 1.64 eV, and its least direct gap is 1.67 eV. Here k is in the reciprocal axes of the conventional cell."]}, "run_times": {"this_calculation": ["B3LYP single point with band energies (20 atoms, 25 k-points, bands at 6 k-points): 49 s on 16 vCPUs (AMD EPYC)."]}}